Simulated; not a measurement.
{"series": "Loss of X from In(CF3)X2 as a radical, in the gas", "what_changes": "the ligand X", "about": "These values are gathered from the members' own records, and the series may have further members that aren't given here. A pair of members is compared in the methods that have both. The methods disagree on it if two put it in opposite orders, each by more than any stated margin, and it's otherwise too close to tell if one is within that margin. Signs are counted likewise. A percentage is null where the mean size is within the margin. Agreement between methods doesn't show that they're right.", "quantities": [{"quantity": "the reaction's enthalpy at 298 K, in kJ/mol", "methods_and_checks": ["Single points, in Gaussian bases, on PBE0-D3(BJ) structures, with shared vibrational and spin–orbit terms. CCSD(T) is in a triple-zeta basis, with MP2's correction to quadruple zeta. A member may never have been made. The check that follows covers only the members that are marked as within it. On 36 measured main-group bond enthalpies (nearly all to H, halogens or alkyls, and none of them to Ga or In), ωB97M-V is off by a mean of 10 kJ/mol (3.1%), and passes the marks that were set beforehand."], "members": [{"member": "InH2(CF3) (X = H)", "ωB97M-V": 300.7, "PBE0-D3(BJ)": 284.0, "r²SCAN-D4": 284.1, "ωB97M(2)": 298.8, "CCSD(T)": 298.4}, {"member": "InMe2(CF3) (X = Me)", "ωB97M-V": 272.0, "PBE0-D3(BJ)": 258.1, "r²SCAN-D4": 239.4, "ωB97M(2)": 273.0, "CCSD(T)": 267.6}, {"member": "In(CF3)Cl2 (X = Cl)", "ωB97M-V": 370.3, "PBE0-D3(BJ)": 359.2, "r²SCAN-D4": 358.1, "ωB97M(2)": 368.6, "CCSD(T)": 361.0}], "agreement": {"margin": 4.0, "all methods": {"on_each_member's_sign": {"agree": 3, "disagree": 0}, "on_each_pair's_order": {"agree": 3, "disagree": 0}}, "PBE0-D3(BJ) against ωB97M-V": {"on_each_member's_sign": {"agree": 3, "disagree": 0}, "on_each_pair's_order": {"agree": 3, "disagree": 0}, "mean_difference": -13.9, "mean_absolute_difference_as_percent_of_the_mean_size": 4.4, "mean_absolute_difference_in_changes_between_members_as_percent_of_their_mean_size": 5.7}, "r²SCAN-D4 against ωB97M-V": {"on_each_member's_sign": {"agree": 3, "disagree": 0}, "on_each_pair's_order": {"agree": 3, "disagree": 0}, "mean_difference": -20.5, "mean_absolute_difference_as_percent_of_the_mean_size": 6.5, "mean_absolute_difference_in_changes_between_members_as_percent_of_their_mean_size": 20.8}, "ωB97M(2) against ωB97M-V": {"on_each_member's_sign": {"agree": 3, "disagree": 0}, "on_each_pair's_order": {"agree": 3, "disagree": 0}, "mean_difference": -0.867, "mean_absolute_difference_as_percent_of_the_mean_size": 0.5, "mean_absolute_difference_in_changes_between_members_as_percent_of_their_mean_size": 3.0}, "CCSD(T) against ωB97M-V": {"on_each_member's_sign": {"agree": 3, "disagree": 0}, "on_each_pair's_order": {"agree": 3, "disagree": 0}, "mean_difference": -5.33, "mean_absolute_difference_as_percent_of_the_mean_size": 1.7, "mean_absolute_difference_in_changes_between_members_as_percent_of_their_mean_size": 7.1}}}, {"quantity": "the length of the bond that breaks, in Å", "methods_and_checks": ["Relaxed in PBE0-D3(BJ), in the DFT code. On 33 measured gas-phase bond lengths, PBE0-D3(BJ) is off by a mean of 0.009 Å (0.5%), and passes the marks that were set beforehand."], "members": [{"member": "InH2(CF3) (X = H)", "PBE0-D3(BJ)": 1.714}, {"member": "InMe2(CF3) (X = Me)", "PBE0-D3(BJ)": 2.145}, {"member": "In(CF3)Cl2 (X = Cl)", "PBE0-D3(BJ)": 2.304}]}]}